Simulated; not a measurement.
{"formula": "Ag3Au4Ga2", "space_group": "C2/m", "property": "Bader charges", "method": {"name": "r²SCAN, with Bader's analysis of the density", "program": "our DFT code", "known_error": "In our tests on over 100 crystals, our DFT code's and VASP's mean charges of an element differed by 0.01 e in the median, and by about 0.3 e at most, in perchlorates, where our DFT code's match a calculation with all the electrons."}, "notes": ["Sites are numbered by element in the order of the structure's list, and are given only where an element's atoms differ by 0.05 e or more.", "A Bader charge is not an oxidation state: in a salt it's usually smaller, and in an alloy it also counts how the atoms share the space.", "Our own script averages the atoms' charges, and gives any maximum of the density on a bond between two like atoms of a non-metal or metalloid to those atoms.", "Electrons between the atoms, as in an electride, count as an atom's unless the density has a maximum there.", "The values leave out spin–orbit coupling."], "structure": {"cell": {"a": 9.749, "b": 4.587, "c": 8.505, "beta": 125.65}, "sites": [["Ag", "2a", 0, 0, 0], ["Ag", "4i", 0.0086, 0, 0.6709], ["Au", "4i", 0.323, 0, 0.3911], ["Au", "4i", 0.3506, 0, 0.061], ["Ga", "4i", 0.3262, 0, 0.7206]], "relaxed_in": "r²SCAN", "starting_structure": "a calculated one from the Alexandria database"}, "values": {"mean_charges_e": {"Ag": 0.18, "Au": -0.46, "Ga": 0.65}, "charges_of_unlike_sites_e": {"Au1": -0.52, "Au2": -0.4}, "mean_basin_volumes_Å3": {"Ag": 16.1, "Au": 20.1, "Ga": 12.9}}, "ground_state": {"method": "r²SCAN", "program": "our DFT code", "energy_above_hull_meV_per_atom": 15, "magnetic_order": "none"}, "run_times": {"this_property": ["Our DFT code, r²SCAN single point with Bader charges (9 atoms, 648 k-points): 17 s on 16 vCPUs (AMD EPYC)."]}}